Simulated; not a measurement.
{"formula": "La7Sn3C2", "space_group": "Cmmm", "property": "electric field gradients and quadrupole couplings", "method": {"name": "r²SCAN", "program": "dft", "known_error": "In our tests on 74 crystals, 83 quadrupole couplings of various elements lay typically 10% from the measured ones, and within 25% four times in five, though small ones can be far off."}, "notes": ["The gradients are for atoms at rest. Vzz is the tensor's principal value of largest size. A coupling is the size of eQVzz/h, for the isotope's tabulated quadrupole moment Q (Stone, IAEA, INDC(NDS)-0833, 2021). A site's number counts its element's sites in the structure's order.", "Spin–orbit coupling is left out, which can move the gradients at and beside Sn. In our tests it moved some heavy elements' by next to nothing, and Bi's in Bi₂Se₃ by over half."], "caution": "Some of these results are doubtful; see the notes after them.", "structure": {"cell": {"a": 5.263, "b": 26.17, "c": 5.055}, "sites": [["La", "2a", 0, 0, 0], ["La", "4i", 0, 0.2013, 0], ["La", "4i", 0, 0.3966, 0], ["La", "4j", 0, 0.0956, 0.5], ["Sn", "2c", 0.5, 0, 0.5], ["Sn", "4j", 0, 0.3113, 0.5], ["C", "4i", 0, 0.1061, 0]], "relaxed_in": "r²SCAN", "starting_structure": "a calculated one from the Alexandria database"}, "values": {"sites": {"La1": {"Vzz_1e21_V_per_m2": -22.6, "asymmetry": 0.4, "Vzz_axis": "along b (towards a neighbouring C)", "isotope": "139La", "quadrupole_coupling_size_MHz": 113, "highest_NQR_line_MHz": 23.7}, "La2": {"Vzz_1e21_V_per_m2": -10.4, "asymmetry": 0.91, "Vzz_axis": "along b (towards a neighbouring C)", "isotope": "139La", "quadrupole_coupling_size_MHz": 51.9, "highest_NQR_line_MHz": 10.1}, "La3": {"Vzz_1e21_V_per_m2": -29.5, "asymmetry": 0.01, "Vzz_axis": "along a (towards a neighbouring C)", "isotope": "139La", "quadrupole_coupling_size_MHz": 147, "highest_NQR_line_MHz": 31.5}, "La4": {"Vzz_1e21_V_per_m2": -31.5, "asymmetry": 0.02, "Vzz_axis": "along c (towards a neighbouring C)", "isotope": "139La", "quadrupole_coupling_size_MHz": 157, "highest_NQR_line_MHz": 33.6}, "Sn1": {"Vzz_1e21_V_per_m2": 0.74, "asymmetry": 0.29}, "Sn2": {"Vzz_1e21_V_per_m2": 5.04, "asymmetry": 0.6}, "C": {"Vzz_1e21_V_per_m2": -0.44, "asymmetry": 0.05}}}, "ground_state": {"method": "r²SCAN", "program": "dft", "energy_above_hull_meV_per_atom": 48, "magnetic_order": "none"}, "notes_on_the_results": {"notes": ["At Sn1, Sn2 and C, a coarser mesh of k-points may change the gradient by up to a quarter, or by 0.04 × 10²¹ V/m² where it is small.", "Where the asymmetry is near 1, Vzz's sign and axis say little."]}, "run_times": {"this_property": ["r²SCAN single point with electric field gradients (12 atoms, 560 k-points): 19 s on 16 vCPUs (AMD EPYC).", "r²SCAN single point with electric field gradients (12 atoms, 240 k-points): 32 s on 4 vCPUs (AMD EPYC).", "Together these used 7.2 vCPU-minutes."]}}